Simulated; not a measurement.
{"formula": "TaP2Se6", "space_group": "R3", "property": "relaxed structure and formation energy", "method": {"name": "r²SCAN+rVV10", "program": "dft", "known_error": "On layered crystals in our tests, it missed measured formation enthalpies by 0.08 eV per atom and volumes by 1.9% on average. Its competing phases and elements may have used any of our builds. Put on one zero, their energies agreed within 0.13 meV per atom in nine of ten, but about one magnetic run in fifty ended in another state."}, "notes": ["DFT took every step of the relaxation. No distortion of lower symmetry was looked for, except any that an order of spins or orbitals brings, so the crystal may be unstable against one.", "The values with spin–orbit coupling rest on a further run, with no atom moved. All the others leave it out.", "The hull is built from a list of measured and predicted phases of these elements, in the same method. Most of those were relaxed by a learned potential and then loosely by DFT, which in a few left the potential's cell as it was.", "In our tests the cohesive energies of 22 transition metals missed by 0.4 eV per atom on average, and a compound carries its elements' errors in proportion.", "The states at the Fermi level are averaged over about 0.1 eV.", "A label such as P1 counts that element's sites, in the structure's order.", "The formation energy is relative to bcc Ta, black P (measured enthalpies usually start from red P or else from white P, which lies higher) and trigonal Se.", "Our list of phases has no other structure of this formula, so none was compared."], "caution": "Some of these results are doubtful; see the notes after them.", "structure": {"cell": {"a": 6.312, "c": 19.454}, "sites": [["Ta", "3a", 0, 0, 0], ["P", "3a", 0, 0, 0.2726], ["P", "3a", 0, 0, 0.3858], ["Se", "9b", 0.0142, 0.3352, 0.7443], ["Se", "9b", 0.0173, 0.6563, 0.5763]], "relaxed_in": "r²SCAN+rVV10", "before_relaxation": {"source": "a calculated one from the Alexandria database", "space_group": "R3", "cell": {"a": 6.484, "c": 21.689}, "sites": [["Ta", "3a", 0, 0, 0], ["P", "3a", 0, 0, 0.2759], ["P", "3a", 0, 0, 0.3781], ["Se", "9b", 0.0161, 0.3377, 0.7327], ["Se", "9b", 0.0255, 0.6284, 0.5798]]}}, "values": {"formation_energy_eV_per_atom": -0.323, "energy_above_hull_meV_per_atom": 54, "cohesive_energy_eV_per_atom": 3.84, "band_gap_eV": 0.0, "states_at_fermi_level_per_eV_per_atom": 0.37, "unenhanced_sommerfeld_coefficient_mJ_per_K2_per_mol_of_atoms": 0.88, "density_g_per_cm3": 5.32, "volume_Å3_per_atom": 24.86, "magnetic_order": "none", "formation_energy_with_spin_orbit_eV_per_atom": -0.323, "band_gap_with_spin_orbit_eV": 0.0, "states_at_fermi_level_with_spin_orbit_per_eV_per_atom": 0.38, "dimensions_of_bonding": 2, "is_polar": true, "nearest_neighbours_Å": {"P–P": 2.2, "P–Se": 2.21, "Ta–Se": 2.55}, "neighbours": {"Ta": "6 Se (3 at 2.55 and 3 at 2.64 Å) [TaSe₆ octahedron, angles 80 to 96°]", "P1": "1 P at 2.20 Å and 3 Se at 2.21 Å", "P2": "1 P at 2.20 Å and 3 Se at 2.24 Å", "Se1": "1 P at 2.24 Å and 1 Ta at 2.55 Å (P–Se–Ta 104°)", "Se2": "1 P at 2.21 Å and 1 Ta at 2.64 Å (P–Se–Ta 104°)"}, "lowest_mixture_of_other_formulas": [{"formula": "P2Se3", "space_group": "P2_1/c", "share_of_atoms": 0.556, "formation_energy_eV_per_atom": -0.069, "structure_is_by_analogy": true}, {"formula": "TaSe3", "space_group": "P2_1/m", "share_of_atoms": 0.444, "formation_energy_eV_per_atom": -0.762, "structure_is_from": "the Materials Project"}], "energy_above_that_mixture_meV_per_atom": 54, "lower_form_from_a_second_start": {"space_group": "P1", "cell": {"a": 6.303, "b": 6.368, "c": 7.477, "alpha": 65.12, "beta": 65.12, "gamma": 60.41}, "sites": [["Ta", "1a", 0, 0, 0], ["P", "1a", 0.2605, 0.2962, 0.1683], ["P", "1a", 0.3815, 0.4099, 0.8321], ["Se", "1a", 0.0787, 0.7852, 0.7456], ["Se", "1a", 0.2105, 0.618, 0.256], ["Se", "1a", 0.3814, 0.1195, 0.7418], ["Se", "1a", 0.5807, 0.9468, 0.2548], ["Se", "1a", 0.7507, 0.4217, 0.75], ["Se", "1a", 0.9031, 0.2609, 0.2442]]}}, "notes_on_the_results": {"notes": ["Through its 6 Se, Ta shares corners with 6 P. Through its 3 Se, each P shares corners with 3 Ta.", "The strongest bonds, judged by their lengths, form layers, and the shortest contact between those is Se–Se at 3.74 Å.", "Started from a learned potential's guess instead, DFT relaxes the crystal into another form, with space group P1 and 25.32 Å³ per atom, which is 6 meV per atom lower, and which the energy above the hull doesn't count. That form is antiferromagnetic, with moments of up to 0.44 μB within atomic spheres.", "Neighbours in that form: Ta has 6 Se at 2.52 to 2.69 Å [TaSe₆ octahedron, angles 81 to 101°]. P1 and P2 have 3 Se at 2.17 to 2.25 Å and 1 P at 2.20 Å. Se1, Se2, Se3, Se4, Se5 and Se6 have 1 P at 2.17 to 2.25 Å and 1 Ta at 2.52 to 2.69 Å (P–Se–Ta 103 to 108°).", "In that form the strongest bonds, judged by their lengths, form layers, and the shortest contact between those is Se–Se at 3.77 Å.", "The other values and the later notes are of the crystal, and not of that form.", "No lower state came from starting with parallel or opposed spins."]}, "run_times": {"relaxation_and_ground_state": ["The learned potential PET-MAD, first guess at the structure, which DFT may not use (9 atoms): 10 s on 4 vCPUs (AMD EPYC).", "r²SCAN+rVV10 single point, 6 runs (9 atoms): from 7 s (4×4×4 k-mesh, light settings) to 25 s (50 k-points, spin-polarised) on 4 vCPUs (AMD EPYC), summing to 98 s.", "r²SCAN+rVV10 single point, 18 runs (spin-polarised): from 7 s (18 atoms, 32 k-points, light settings) to 64 s (36 atoms, 64 k-points, light settings) on 16 vCPUs (AMD EPYC), summing to 6.0 min.", "r²SCAN+rVV10 relaxation, 18 runs: from 5 s (9 atoms, 81 k-points, 2 steps) to 3.5 min (36 atoms, 24 k-points, spin-polarised, 13 steps) on 16 vCPUs (AMD EPYC), summing to 20 min.", "r²SCAN+rVV10 single point (36 atoms, 16 k-points, spin-polarised, light settings): 76 s on 16 vCPUs (AMD EPYC).", "r²SCAN+rVV10 single point with band energies (9 atoms, 200 k-points, bands at 246 k-points): 21 s on 16 vCPUs (AMD EPYC).", "r²SCAN+rVV10 single point with density of states (9 atoms, 98 k-points, 784-point k-mesh for the density of states): 14 s on 16 vCPUs (AMD EPYC).", "r²SCAN+rVV10+SOC single point with density of states (9 atoms, 98 k-points, 784-point k-mesh for the density of states): 34 s on 16 vCPUs (AMD EPYC).", "Together these used 7.8 vCPU-hours."]}}